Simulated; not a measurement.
{"formula": "PdCrO2", "space_group": "R-3m", "property": "the elastic constants, and the bulk, shear and Young's moduli", "method": {"name": "small strains, starting from the crystal as relaxed in r²SCAN", "program": "our DFT code", "run_in": "r²SCAN", "as_run": ["Our DFT code strained the relaxed crystal, in r²SCAN."], "by_quantity": ["bulk modulus: r²SCAN, Hill's mean"], "in_general": "The cell is strained slightly along each independent direction, its atoms are relaxed, and the elastic constants are read from the stresses, in the ground state's own method and magnetic order. The moduli are Hill's means for a dense polycrystal at 0 K. They say how a perfect crystal gives at first, and nothing of when it yields or breaks. Our DFT code, VASP or ABINIT gives the forces and stresses, and our own scripts fit the constants to them. Outside our DFT code they also relax the atoms, and they correct VASP's stress for its cutoff.", "caveats": ["The ground state's runs didn't search the filling of the open d or f shell, so a state of lower energy, perhaps with a gap, may have been missed."]}, "notes": ["Our DFT code strained the relaxed crystal, in r²SCAN."], "values": {"bulk_modulus_in_GPa": 190, "shear_modulus_in_GPa": 72, "Young's_modulus_in_GPa": 192}, "structure": {"cell": {"a": 2.917, "c": 18.17}, "sites": [["Pd", "3a", 0, 0, 0], ["Cr", "3b", 0, 0, 0.5], ["O", "6c", 0, 0, 0.1106]], "relaxed_in": "r²SCAN", "starting_structure": "a calculated one from the Materials Project"}, "notes_on_the_results": {"notes": ["Elastic constants in GPa (atoms relaxed under strains of about 2%, x along a and y in the plane of a and b, averaged over magnetic domains): C₁₁ = 257, C₁₂ = 107, C₁₃ = 138, C₃₃ = 544, C₄₄ = 47.9, C₁₄ = −5.4.", "A polycrystal, by Hill's mean: bulk modulus 190 GPa, shear modulus 72.2 GPa, Young's modulus 192 GPa, Poisson's ratio 0.33."]}, "run_times": {"this_calculation": ["Our DFT code, r²SCAN relaxation in a fixed cell for the elastic constants, 7 runs (16 atoms, 891 k-points, spin-polarised): from 2.0 min (3 steps) to 7.8 min (4 steps) on 16 vCPUs, summing to 33 min.", "Our DFT code, r²SCAN relaxation in a fixed cell for the elastic constants, 2 runs (16 atoms, 891 k-points, spin-polarised): 52 s (4 steps) and 1.8 min (5 steps) on one H100 GPU.", "Together these used 8.8 vCPU-hours and 2.7 min of an H100."]}}